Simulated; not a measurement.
{"formula": "CuHfF6", "space_group": "Fm-3m", "property": "phonon spectrum", "method": {"name": "harmonic phonons by finite displacements in r²SCAN", "program": "Our DFT code for the forces and phonopy 4.13 for the interpolation, with our own scripts for the force constants and sums", "known_error": "In our tests of r²SCAN, 11 of 136 crystals with a measured structure had an imaginary mode, and in 7 crystals whose lowest mode was at 20i to 73i cm⁻¹, VASP's lay within 9 cm⁻¹ of it."}, "notes": ["The force constants are from frozen waves at 4 distinct wavevectors, on a superlattice that is at least 11 Å across.", "Its magnetic state has less symmetry than its space group, as has any distortion that comes with it, which can split modes, and where it makes two kinds of one named point, the softer is listed.", "The LO–TO splitting is from Born charges and ε∞ found by perturbation theory in our DFT code with PBEsol+U, on the crystal as relaxed in PBEsol+U, with a U of 7 eV on Cu, so the longitudinal modes and the highest frequency are less sure than the rest.", "The zone's boundary is listed only where a wave doubles the cell.", "The dispersion's lines are in the reciprocal axes of the conventional cell, and run from Γ up to the wave that doubles the primitive cell. A point with * is interpolated, which is least sure for the lowest branches, and can make a real mode imaginary. At ζ = 0 the longitudinal modes have their shift for that direction. The moments make some equivalent directions unlike. Each line is only one of those, and its indices don't say which.", "A negative frequency is an imaginary one.", "The values leave out spin–orbit coupling.", "The remaining notes are on the crystal's structure and ground state.", "r²SCAN can choose the wrong magnetic order, or give one to a crystal that really has none."], "caution": "Some of these results are doubtful; see the notes after them.", "values": {"has_imaginary_modes": true, "most_imaginary_frequency_cm-1": -52, "most_imaginary_at": "L", "highest_frequency_cm-1": 680, "optical_frequencies_at_gamma_cm-1": [-40, -40, -33, 126, 133, 133, 173, 193, 193, 224, 224, 238, 247, 247, 286, 428, 503, 503, 531, 536, 680], "frequencies_at_zone_boundary_cm-1": {"L": [-52, 79, 88, 90, 105, 108, 126, 144, 154, 186, 188, 189, 202, 219, 235, 237, 242, 274, 368, 496, 533, 556, 640, 668], "X": [-39, 42, 47, 82, 111, 141, 148, 149, 150, 165, 169, 187, 189, 202, 235, 251, 274, 297, 503, 503, 507, 535, 599, 656]}, "dispersion_cm-1": {"(ζ, 0, 0)": {"ζ = 0": [-40, -40, -33, 0, 0, 0, 126, 133, 133, 193, 193, 224, 224, 225, 238, 247, 247, 286, 428, 503, 503, 531, 653, 680], "ζ = 1/4*": [-32, 8, 8, 30, 30, 78, 127, 134, 134, 190, 190, 221, 221, 227, 238, 249, 249, 273, 423, 499, 499, 528, 657, 677], "ζ = 1/2*": [-31, 35, 35, 85, 85, 127, 130, 137, 137, 182, 182, 208, 213, 213, 240, 253, 253, 273, 418, 495, 495, 526, 654, 668], "ζ = 3/4*": [-31, 52, 52, 115, 128, 128, 133, 144, 144, 168, 168, 181, 200, 200, 242, 252, 252, 303, 423, 499, 499, 531, 644, 654], "ζ = 1": [-32, 59, 59, 79, 133, 147, 147, 149, 149, 162, 162, 180, 187, 187, 243, 251, 251, 320, 429, 503, 503, 533, 639, 645]}, "(ζ, ζ, 0)": {"ζ = 0": [-40, -40, -33, 0, 0, 0, 126, 133, 136, 182, 193, 220, 224, 238, 242, 247, 247, 286, 428, 503, 516, 531, 640, 680], "ζ = 1/4*": [16, 17, 34, 39, 57, 81, 126, 135, 142, 181, 190, 208, 220, 234, 236, 248, 251, 276, 415, 499, 508, 543, 642, 675], "ζ = 1/2*": [47, 67, 71, 88, 105, 109, 129, 141, 157, 181, 181, 189, 212, 222, 225, 238, 262, 270, 412, 496, 503, 551, 642, 663], "ζ = 3/4*": [46, 68, 71, 96, 99, 130, 140, 147, 148, 169, 173, 198, 199, 209, 216, 248, 270, 286, 451, 502, 512, 542, 622, 656], "ζ = 1": [-39, 42, 47, 82, 111, 141, 148, 149, 150, 165, 169, 187, 189, 202, 235, 251, 274, 297, 503, 503, 507, 535, 599, 656]}, "(ζ, ζ, ζ)": {"ζ = 0": [-40, -40, -33, 0, 0, 0, 126, 133, 137, 179, 193, 220, 224, 238, 245, 247, 247, 286, 428, 503, 522, 531, 635, 680], "ζ = 1/8*": [-28, -22, -21, 18, 35, 46, 127, 132, 140, 178, 193, 218, 219, 235, 241, 246, 251, 284, 417, 509, 514, 538, 635, 679], "ζ = 1/4*": [-28, 39, 50, 53, 69, 87, 122, 137, 147, 178, 195, 207, 210, 231, 236, 242, 252, 279, 394, 505, 521, 547, 637, 675], "ζ = 3/8*": [-44, 66, 77, 79, 96, 112, 118, 142, 151, 183, 192, 198, 200, 223, 235, 237, 248, 275, 375, 498, 530, 553, 639, 671], "ζ = 1/2": [-52, 79, 88, 90, 105, 108, 126, 144, 154, 186, 188, 189, 202, 219, 235, 237, 242, 274, 368, 496, 533, 556, 640, 668]}}, "density_of_states": {"bin_width_cm-1": 40, "percent_of_modes": [3, 9, 10, 14, 12, 14, 9, 3, 0, 1, 2, 1, 6, 6, 0, 3, 5], "percent_imaginary": 1.7}, "mean_frequency_cm-1": null, "zero_point_energy_meV_per_atom": null, "vibrational_entropy_J_per_K_mol_atoms": null, "isochoric_heat_capacity_J_per_K_mol_atoms": null}, "structure": {"cell": {"a": 8.013}, "sites": [["Cu", "4a", 0, 0, 0], ["Hf", "4b", 0.5, 0.5, 0.5], ["F", "24e", 0.2504, 0, 0]], "relaxed_in": "r²SCAN", "starting_structure": "a calculated one from the Open Quantum Materials Database"}, "ground_state": {"method": "r²SCAN", "program": "our DFT code", "energy_above_hull_meV_per_atom": 49, "magnetic_order": "ferromagnetic", "kind_of_order_is_decided_in_this_method": false}, "notes_on_the_results": {"notes": ["There are imaginary modes at 4 of the 4 wavevectors that were calculated. The lowest calculated mode is 52i cm⁻¹ at L. It has 58% of its kinetic energy on F and 42% on Hf, and moves the atoms mostly across the wavevector. F moves furthest. So the crystal would distort at 0 K, unless zero-point motion prevents it. Heat can make such a structure stable, which harmonic phonons can't show.", "The optical frequencies at Γ are without the shift of the longitudinal modes, which takes none above the highest.", "The sums over the modes don't count as values, since they need every mode to be real. With every imaginary mode, which is 1.7% of all, taken as a real one of the same size, the sums over the zone give a mean frequency of 255 cm⁻¹, a zero-point energy of 47.5 meV per atom, and at 298 K an entropy of 29.0 and a heat capacity of 21.3 J/(K·mol of atoms). The lowest gap in the spectrum runs from 320 to 368 cm⁻¹.", "The forces are those of its calculated ferromagnetic order at 0 K.", "The remaining notes are on the crystal's structure and ground state.", "Another structure of this formula, one built by analogy in space group R-3, lies 7 meV per atom below the crystal.", "The magnetic order is undecided, since the lowest states are too close to rank with confidence.", "A distortion to a lower symmetry strains the crystal by up to 2.5% and shifts atoms by up to 0.07 Å, which is averaged out in the structure that is given.", "Without a U, the gap in r²SCAN of a compound with moments on an open d shell can be several times too narrow."]}, "run_times": {"this_property": ["Our DFT code, r²SCAN single point (8 atoms, 8×8×8 k-mesh, spin-polarised): 15 s on 4 vCPUs (AMD EPYC).", "Our DFT code, r²SCAN single point, 24 runs (spin-polarised): from 19 s (8 atoms, 8×8×8 k-mesh) to 66 s (16 atoms, 256 k-points) on 16 vCPUs (AMD EPYC), summing to 16 min.", "Our DFT code, PBEsol+U single point, 5 runs (8 atoms, spin-polarised): from 7 s (75 k-points) to 14 s (7×7×7 k-mesh) on 4 vCPUs (AMD EPYC), summing to 42 s.", "Our DFT code, PBEsol+U search for the lowest filling of the orbitals, 2 runs (8 atoms, 3×3×3 k-mesh, spin-polarised, light settings): 4 to 12 s each on 4 vCPUs.", "Our DFT code, PBEsol+U relaxation (8 atoms, 75 k-points, spin-polarised, 7 steps): 14 s on 4 vCPUs (AMD EPYC).", "Our DFT code, PBEsol+U single point with band energies, 2 runs (8 atoms, 7×7×7 k-mesh, spin-polarised): 17 s (bands at 30 k-points) and 18 s (bands at 57 k-points) on 4 vCPUs (AMD EPYC).", "Our DFT code, PBEsol+U DFPT permittivity and Born charges with their ground state (8 atoms, 75 k-points, further k-points of its own for the field's response, spin-polarised): 41 s on 4 vCPUs (AMD EPYC).", "phonopy, phonon spectrum and thermal properties from given force constants (8 atoms): 2 s on 4 vCPUs (Intel Xeon).", "phonopy, phonon density of states from given force constants (8 atoms): 2 s on 4 vCPUs (Intel Xeon).", "phonopy, phonon dispersion from given force constants (8 atoms): 1 s on 4 vCPUs (Intel Xeon).", "Together these used 4.4 vCPU-hours."]}}